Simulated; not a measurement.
{"material": "amorphous Ge₄₄Te₃₂Se₂₄", "family": "selector and phase-change alloys", "design": {"base": "Ge", "second": "Se", "second_percent": 24, "third": "Te", "third_percent": 32, "fourth": null, "fourth_percent": 0}, "nominal_atomic_percent": {"Ge": 44.0, "Se": 24.0, "Te": 32.0}, "method": "A learned potential (a NEP) cooled 6 melts of about 100 atoms (starting temperature 1200 K) at 0.7 to 2.1 K/ps, under 0.3 GPa, and another, PET-MAD, annealed them. r²SCAN+rVV10 then relaxed each glass's atoms and volume at 0 K. The melts were cooled under a load, which was chosen to bring six trial glasses near their measured densities. So fast a quench leaves more disorder than a real glass has, and the composition may really crystallise or unmix. VASP then calculated the cells in r²SCAN+rVV10 at one k-point, without spin. A cell counts as relaxed if no force is over 0.15 eV/Å. A learned potential proposes how the ions follow a strain or a field, and directions in which it slides are pinned. That can leave one cell's modulus a fifth too high. The moduli are Voigt's averages, an upper bound. Neighbours are counted within 0.4 Å of the sum of their covalent radii but not across four-membered rings, and their means are over the atoms. The mean bond length averages each kind of bond's median. The formation energy is from the elements' crystals and molecules, whose runs had their own cutoff and k-meshes, with no correction. The electrons' responses are plain r²SCAN's. The spectrum is of independent electrons on a finer mesh, with the empty bands raised by HSE06's shift. Tauc's line is fitted where α is 100,000 to 400,000 per cm. The index is at 1550 nm, from that spectrum alone. The index leaves out the defects' absorption, below the Tauc gap or under 0.25 eV in r²SCAN. A nearly gapless cell's index can be a fifth from the others'.", "check_against_measurements": {"summary": "Against measurements on chalcogenide films and glasses, this method's mean error, and its root-mean-square error in a change, were: density 3% low and 4% (32 cases, and 1 with no value); Young's modulus 14% low and 20% (32 cases); index 7% high and 11% (18 cases); dielectric constant κ 4% high and 24% (8 cases, and 2 with no value); Tauc gap 22% low and 29% (27 cases). Over amorphous materials of all sorts, they were 1% high and 2% for 50 bond lengths, and 1% high and 13% for 53 coordination numbers. Between like materials the Tauc gap did no better than predicting no change. There were too few cases to judge dielectric constant κ. No formation energy or thermal conductivity was compared.", "properties": {"density": {"bar": "met", "least_change_taken_as_resolved": "10%"}, "Young's modulus": {"bar": "missed, with an error in a change of 20%, against a bar of 13% and 44% for predicting no change", "least_change_taken_as_resolved": "22%"}, "refractive index": {"bar": "missed, with an error in a change of 11%, against a bar of 3.5% and 22% for predicting no change", "least_change_taken_as_resolved": "13%"}, "mean bond length": {"bar": "missed, with an error in a change of 2.7% among films, against a bar of 2% and 22% for predicting no change", "least_change_taken_as_resolved": "4%"}, "mean coordination number": {"bar": "missed, with an error in a change of 13% (15% among films), against a bar of 10% and 69% for predicting no change", "least_change_taken_as_resolved": "17%"}}, "failed": {"Tauc gap, between like materials": "an error in a change of 29%, against a bar of 9% and 24% for predicting no change"}}, "remarks": ["Tauc's line is fitted to the cells' mean r²SCAN spectrum of independent electrons, raised by that much, where α is 100,000 to 400,000 cm⁻¹."], "density_g_per_cm3": {"mean": 5.144, "standard_error": 0.035, "cells": 6}, "youngs_modulus_gpa": {"mean": 25.911, "standard_error": 0.794, "cells": 6}, "refractive_index": {"mean": 4.071, "standard_error": 0.126, "cells": 4}, "static_dielectric_constant": {"mean": 24.589, "standard_error": 3.27, "cells": 3}, "tauc_gap_ev": {"mean": 0.607, "standard_error": 0.054, "cells": 4}, "mean_coordination": {"mean": 2.867, "standard_error": 0.018, "cells": 6}, "mean_bond_length_angstrom": {"mean": 2.606, "standard_error": 0.016, "cells": 6}, "formation_energy_ev_per_atom": {"mean": -0.031, "standard_error": 0.003, "cells": 6}, "reuss_lower_bound_on_youngs_modulus_gpa": 22.366, "neighbours": {"Ge": {"Ge": {"number": 0.492, "median_distance_angstrom": 2.535}, "Se": {"number": 1.25, "median_distance_angstrom": 2.45}, "Te": {"number": 1.727, "median_distance_angstrom": 2.722}}, "Se": {"Ge": {"number": 2.292, "median_distance_angstrom": 2.45}}, "Te": {"Ge": {"number": 2.375, "median_distance_angstrom": 2.722}, "Te": {"number": 0.073, "median_distance_angstrom": 2.885}}}, "spectrum": {"note": "Near and below the gap it includes the defect states that so fast a quench leaves.", "photon_energy_ev": [0.1, 0.6, 1.1, 1.6, 2.1, 2.6, 3.1, 3.6], "epsilon_2": [0.0, 1.422, 5.304, 8.026, 10.1, 11.637, 12.742, 13.284]}, "notes_on_the_results": {"remarks": ["2 of the 6 melts showed Bragg peaks at first, and ended amorphous only when cooled again, faster.", "Cell 2 gave no response to a field. Its gap in r²SCAN is under 0.25 eV, which is too narrow for a finite field.", "HSE06's highest filled and lowest empty levels at Γ, which may be a defect's, lie 0.83, 0.57, 0.85, 0.81 eV apart in the cells. It puts the six levels on each side of the gap 0.33 eV further apart, on average, than r²SCAN does.", "The cells' own indices are 3.833, 4.409, 3.897, 4.168, and those cells' mean density is 5.117 g/cm³.", "These cells' mean spectrum absorbs at the index's wavelength (α is about 30,000 cm⁻¹), so that figure is the real part."]}, "run_times": ["melt and quench on a learned NEP in LAMMPS, and an anneal on PET-MAD-S 1.6, 6 runs (100 atoms): 733 to 1,228 s each on 4 vCPUs (AMD EPYC, Intel Xeon).", "r²SCAN+rVV10 relaxation in VASP, 6 runs (100 atoms): 420 to 1,718 s each on 16 vCPUs (AMD EPYC, Intel Xeon).", "r²SCAN response to a field in VASP, 3 runs (100 atoms): 1,274 to 1,942 s each on 16 vCPUs (AMD EPYC, Intel Xeon).", "r²SCAN+rVV10 force constants in VASP, 3 runs (100 atoms): 475 to 529 s each on 16 vCPUs (AMD EPYC, Intel Xeon).", "r²SCAN+rVV10 elastic constants in VASP, 6 runs (100 atoms): 936 to 1,248 s each on 16 vCPUs (AMD EPYC).", "HSE06 levels in VASP, 4 runs (100 atoms): 232 to 259 s each on 16 vCPUs (AMD EPYC).", "r²SCAN optical spectrum in VASP, 4 runs (100 atoms): 631 to 716 s each on 16 vCPUs (AMD EPYC).", "r²SCAN response to a field in VASP, with no result: 95 s on 16 vCPUs (AMD EPYC)."]}